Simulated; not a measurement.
{"title": "H₂O breaking the Si–Ge dimer bond of (*Ge)₂(*GeH)Si(OH), with a second H₂O as the proton's relay, on Si₀.₅Ge₀.₅(100), with OH on each dimer's Si and H on its Ge, on alternate sides of the row, at site 4", "sort": "cleavage of a dimer bond", "process": "chemical etching, by neutral molecules or atoms in a vacuum, with no ions, light or solvent", "equation": "(*Ge)₂(*GeH)Si(OH) + H₂O(g) + H₂O(g) → (*Ge)₂Si(OH)₂ + *GeH₂ + H₂O(g)", "notation": "A star marks an atom that is bound to the rest of the solid, a dot a dangling bond, and (g) one molecule or atom in the gas.", "surface": "Si₀.₅Ge₀.₅(100), with OH on each dimer's Si and H on its Ge, on alternate sides of the row.", "molecules": ["H₂O, water"], "series": [{"series": "A molecule breaks one of a surface atom's bonds (the proton's relay: H₂O; the surface: Si₀.₅Ge₀.₅(100), with OH on each dimer's Si and H on its Ge, on alternate sides of the row; the site: 4; the bond: to *GeH (a dimer bond); the atom's end groups: (OH); the atom's bonds to the solid: 3)", "what_changes": "the etchant", "here": "H₂O"}, {"series": "A molecule breaks one of a surface atom's bonds (the etchant: H₂O; the surface: Si₀.₅Ge₀.₅(100), with OH on each dimer's Si and H on its Ge, on alternate sides of the row; the site: 4; the bond: to *GeH (a dimer bond); the atom's end groups: (OH); the atom's bonds to the solid: 3)", "what_changes": "the proton's relay", "here": "H₂O"}, {"series": "A molecule breaks one of a surface atom's bonds (the etchant: H₂O; the proton's relay: H₂O; the surface: Si₀.₅Ge₀.₅(100), with OH on each dimer's Si and H on its Ge, on alternate sides of the row; the site: 4; the atom's end groups: (OH); the atom's bonds to the solid: 3; the kind of bond: one to the solid)", "what_changes": "the bond", "here": "to *GeH (a dimer bond)"}, {"series": "A molecule breaks one of a surface atom's bonds (the etchant: H₂O; the proton's relay: H₂O; the atom's end groups: (OH); the atom's bonds to the solid: 3; the kind of bond: one to the solid)", "what_changes": "the surface and its site, and where an atom has unlike bonds the one that breaks", "here": "Si₀.₅Ge₀.₅(100), with OH on each dimer's Si and H on its Ge, on alternate sides of the row; site 4; (*Ge)₂(*GeH)Si(OH); bond to *GeH (a dimer bond)"}], "method": {"slab": "The slab was cut from the bulk crystal, with 7 atomic layers and an H-capped back. The lowest 2 layers and their H are held. The best arrangements from annealing with the learned potential PET-MAD-S were at most 0.01 eV lower in DFT. For this record DFT relaxed all but the 32 held atoms of the slab's 84 (Ge₂₈Si₂₈H₂₄O₄), in a periodic cell of 11.07 by 11.07 Å at 90° (1.22 nm²) that is 27.5 Å high. The cell's sides and the held atoms' places were set beforehand, with our DFT code, another plane-wave PAW code.", "dft": "Plane-wave PAW DFT in VASP 6.6.1, with a cutoff of 500 eV, a 2×2 mesh of k-points shifted from Γ by 0.5 and 0.5 of a step, Gaussian smearing of 0.01 eV and a dipole correction. Each gas is one molecule in a box, at the same cutoff. The PAW datasets are VASP's Ge_GW, Ge_d, H_GW, O_GW_new and Si, whose projectors are applied in real space on slabs. Of an element's two, the one with the d shell as valence is for its atoms in the bonds that the search named, those that leave, those bound to N, O or F before the step, and a gas's. Structures were converged on r²SCAN+rVV10's own forces, to 0.03 eV/Å unless a doubt says otherwise, by our optimiser, in which a learned potential only chooses the next point. Each energy is then a single point from a fresh start, with its total moment held at a whole number. Where a closed shell on a slab had orbitals that polarise easily, or a narrow gap, a start with opposed moments was tried too, and a triplet if that won, if the gap was narrow or, in r²SCAN+rVV10, if one atom had filled and empty levels close together. A molecule with a small gap was tried at other total moments. Other methods began from r²SCAN+rVV10's moments, and on a slab kept an open shell's total. The lowest state is given, and that search can miss a lower one. The values in HSE06-D3(BJ), rev-vdW-DF2 and RPBE are such single points on r²SCAN+rVV10's structures, and not those methods' own minima or saddles. RPBE has no dispersion term, so can put a state that dispersion binds, as it does a large adsorbed molecule, far too high. Short launches in RPBE start each run, seed its spins, and print the charges of r²SCAN+rVV10's orbitals, which they then hold still. Their energies and forces, of which VASP can warn, aren't used. HSE06's exact exchange is on VASP's coarser grid (PRECFOCK = Fast), which by an estimate puts about 1% of such cases off by 0.02 to 0.05 eV, or over 10% of a small value.", "search": "Paths were searched with the potential PET-MAD (PET-MAD-S 1.6, learned from r²SCAN without spin), with D3(BJ) added. From 1 choice of reacting atoms it relaxed 179 poses with the bonds half made, tried to climb from 26 of them to saddles, and drove the bonds from 16 other starts, and found 8 paths, repeats included. 5 of the lowest paths were then tried in DFT. The record gives one that runs downhill from the gas if there is one, and otherwise the lowest, preferring those without side reactions. Each saddle has a negative curvature in DFT, and was followed down on both sides. A lower path, or another reaction altogether, may exist. Any barrier between the gas and the path's start wasn't searched for in DFT. Beside those counts, a second search from 40 new starts, with another learned potential, offered DFT two further paths. The path that is given came from it. The lowest product was also sought by a second search, from new starts. Adsorbed forms were then sought again, by 238 relaxations on PET-MAD, this time also keeping those in which a proton passes to a base. DFT relaxed none of the new forms. DFT also relaxed an adsorbed form that an earlier search had met on this surface, for this step or another. That gave the adsorbed complex.", "clusters": "A value “on a cluster” is the slab's in HSE06-D3(BJ), plus the named method's less HSE06-D3(BJ)'s on H18Ge5O3Si4, which is cut from each structure around the reacting atoms, with H on its 12 cut bonds. A gas is its own cluster. Those runs are PySCF's, all-electron and scalar-relativistic (X2C), with density fitting and no counterpoise correction. The functionals are in x2c-TZVPPall with added diffuse functions, and the VV10 and rVV10 terms are evaluated on densities that were converged without them. Whatever the cluster leaves out, such as most of a molecule's binding by dispersion, stays the hybrid's. As a test of the cut, the change from r²SCAN+rVV10 to HSE06-D3(BJ) in the barrier differs by 0.02 eV between cluster and slab, or 1% of that value. In six steps of deposition, ωB97M-V's values on a cluster lay a mean 0.07 eV (6%) from its values on the whole slab in our DFT code, mostly binding more, and 0.19 eV (25%) for one adsorption.", "zero_point_terms": "They are harmonic, from the vibrations of 15 atoms at and around the reacting bonds, with all the others held. DFT's are from central differences of 0.03 Å, which soften the turning of an X–H, so that a free H₂'s or HF's reads up to about 200i cm⁻¹. "}, "known_errors": ["Where 17 saddles from the same search were set against experiments, mostly for small molecules on silicon and metals, r²SCAN+rVV10's energy from the gas was off by 0.38 eV on average (70% of their mean size), and too low in 16. Against seven measured activation energies of eliminations from silanes, halodisilanes and germanes in the gas, r²SCAN+rVV10 with zero-point terms was off by 0.18 eV on average (8%), and missed our mark on the changes between like reactions (0.28 eV off, or about 100% of their mean size). On those molecules ωB97M-V (7%) and CCSD(T) (5%) met our marks. The highest step of one atom's removal didn't predict the measured activation energies of eight whole etches of Si and SiO₂, and missed our mark. Three of those, all by halogens or their atoms, had a stage for which no path to a stable product was found, and the other five were off by 0.8 eV on average (about 80%). These checks, and any counts of repeated searches, are from calculations in our DFT code, another code. The quickest 26 of 28 steps that were searched afresh in both codes had the same sort of outcome, though in one a search found only a part of the path. Their r²SCAN+rVV10 barriers and other energies differed by a mean 0.018 eV (under 2%), and by at most 0.05 eV but for two reaction energies (0.13 and 0.28 eV), whose searches probably found different products. The other 2 weren't compared.", "In a random 44 steps with a whole barrier, a harder search from another seed moved that by a mean 0.04 eV (3%), and lowered no highest saddle by over 0.05 eV, but in two it found only a barrier 0.3 or 0.5 eV (5 or 48%) higher. Of eight with a partial or stray path, it lowered one by 1.05 eV (75% of those barriers' mean). Of 11 with no barrier, it gave a saddle in one. ", "Energies are electronic ones, extrapolated to no smearing, with no zero-point, thermal or entropy terms and no spin–orbit coupling. They hold for this slab and coverage, and the slab's size wasn't varied for this case.", "A lower adsorbed form may still lie nearby. "], "doubts": ["The alloy is one random arrangement, with each layer half Ge and every dimer Si–Ge, whereas Ge gathers at a real face.", "Some of these results are doubtful; see the notes after them."], "reacting_bonds": {"mechanism_searched": "The reacting Si atom gains OH, and the Ge atom from which it parts gains H. The proton goes by way of a second H₂O, which takes it and gives up one of its own.", "site_and_mechanism": "by a relay", "bonds_to_form": ["Si53–O85", "O88–H86", "Ge50–H89"], "bonds_to_break": ["O85–H86", "O88–H89", "Si53–Ge50"]}, "outcome": "One saddle was found on the path.", "values": [{"quantity": "barrier", "definition": "The energy of the saddle less that of the adsorbed complex. The path itself starts 0.18 eV above the latter, and no barrier between those two was calculated.", "eV": {"r²SCAN+rVV10": 1.07, "HSE06-D3(BJ)": 1.16, "rev-vdW-DF2": 1.04, "RPBE": 1.39, "ωB97M-V on a cluster": 1.13}, "agreement": "The slab's 3 methods with dispersion span 0.12 eV, or 11% of r²SCAN+rVV10's value.", "zero_point_term_to_add_eV": {"r²SCAN+rVV10": -0.05}}, {"quantity": "saddle's energy from the gas", "definition": "The energy of the saddle less that of the reactants apart. It's negative where the saddle lies below the gas's level.", "eV": {"r²SCAN+rVV10": -0.28, "HSE06-D3(BJ)": -0.1, "rev-vdW-DF2": -0.24, "RPBE": 0.83, "ωB97M-V on a cluster": -0.1}, "agreement": "The slab's 3 methods with dispersion agree on the sign, and span 0.18 eV, or 64% of r²SCAN+rVV10's value. RPBE, without dispersion, has the opposite sign to r²SCAN+rVV10.", "zero_point_term_to_add_eV": {"r²SCAN+rVV10": 0.15}}, {"quantity": "reverse barrier", "definition": "The energy of the saddle less that of the path's end.", "eV": {"r²SCAN+rVV10": 1.07, "HSE06-D3(BJ)": 1.08, "rev-vdW-DF2": 0.89, "RPBE": 1.15, "ωB97M-V on a cluster": 1.23}, "agreement": "The slab's 3 methods with dispersion span 0.19 eV, or 18% of r²SCAN+rVV10's value.", "zero_point_term_to_add_eV": {"r²SCAN+rVV10": 0.06}}, {"quantity": "adsorption energy", "definition": "The energy of the adsorbed complex less that of the reactants apart. It's negative where the gas binds, before it reacts. Only places near the reacting sites were searched.", "eV": {"r²SCAN+rVV10": -1.35, "HSE06-D3(BJ)": -1.26, "rev-vdW-DF2": -1.28, "RPBE": -0.56, "ωB97M-V on a cluster": -1.23}, "agreement": "The slab's 3 methods with dispersion agree on the sign, and span 0.09 eV, or 7% of r²SCAN+rVV10's value. RPBE, without dispersion, has the same sign as r²SCAN+rVV10.", "zero_point_term_to_add_eV": {"r²SCAN+rVV10": 0.2}}, {"quantity": "reaction energy", "definition": "The energy of the products apart less that of the reactants apart. It's negative where the step releases energy. The surface after was relaxed from this path's end, and may not be in its lowest form.", "eV": {"r²SCAN+rVV10": -1.01, "HSE06-D3(BJ)": -0.86, "rev-vdW-DF2": -0.85, "RPBE": -0.3, "ωB97M-V on a cluster": -1.04}, "agreement": "The slab's 3 methods with dispersion agree on the sign, and span 0.16 eV, or 16% of r²SCAN+rVV10's value. RPBE, without dispersion, has the same sign as r²SCAN+rVV10.", "zero_point_term_to_add_eV": {"r²SCAN+rVV10": 0.01}}, {"quantity": "reaction energy to the lowest product found", "definition": "The same equation's energy, to the lowest product of a separate search over sites and conformers, which a learned potential proposed and DFT relaxed. No path to that product was calculated. This case's series take this value. Its route or site: by a relay. In it Ge50 is bonded to H89, H75, Si47 and Si42; Si53 is bonded to O85, O79, Ge45 and Ge46; O85 is bonded to H87 and Si53; H89 is bonded to Ge50.", "eV": {"r²SCAN+rVV10": -1.07, "HSE06-D3(BJ)": -0.92, "rev-vdW-DF2": -0.91, "RPBE": -0.35}, "agreement": "The slab's 3 methods with dispersion agree on the sign, and span 0.16 eV, or 15% of r²SCAN+rVV10's value. RPBE, without dispersion, has the same sign as r²SCAN+rVV10."}, {"quantity": "reaction energy before anything leaves", "definition": "The energy of the path's end less that of the reactants apart.", "eV": {"r²SCAN+rVV10": -1.35, "HSE06-D3(BJ)": -1.18, "rev-vdW-DF2": -1.13, "RPBE": -0.32, "ωB97M-V on a cluster": -1.33}, "agreement": "The slab's 3 methods with dispersion agree on the sign, and span 0.22 eV, or 16% of r²SCAN+rVV10's value. RPBE, without dispersion, has the same sign as r²SCAN+rVV10.", "zero_point_term_to_add_eV": {"r²SCAN+rVV10": 0.09}}, {"quantity": "desorption energy of what leaves", "definition": "The energy of the products apart less that of the path's end. It includes the surface's relaxation afterwards, and no barrier to it was searched for.", "eV": {"r²SCAN+rVV10": 0.34, "HSE06-D3(BJ)": 0.31, "rev-vdW-DF2": 0.28, "RPBE": 0.03, "ωB97M-V on a cluster": 0.3}, "agreement": "The slab's 3 methods with dispersion agree on the sign, and span 0.06 eV, or 18% of r²SCAN+rVV10's value.", "zero_point_term_to_add_eV": {"r²SCAN+rVV10": -0.08}}], "rate_constants": {"about": "log₁₀ of rates in s⁻¹ over one saddle at one site, by harmonic transition-state theory. Each takes its method's energies, and r²SCAN+rVV10's quantum vibrations of the atoms that the zero-point terms cover, with those under 50 cm⁻¹ raised to that. The spread is that of the methods with dispersion. It isn't the whole error, since tunnelling, other paths, anharmonic motion and the other atoms' entropy are left out. None is given where a barrier is too low for the theory, or from a molecule that the method binds by under 3kT. They haven't been checked against measurements, and aren't rates of growth or etching.", "tables": [{"of": "From the adsorbed complex over the saddle. The molecule can desorb instead, so this doesn't rank gases by how readily they react.", "rates": [{"celsius": 25, "log10_per_second": {"r²SCAN+rVV10": -5.8, "HSE06-D3(BJ)": -7.4, "rev-vdW-DF2": -5.3, "RPBE": -11.2, "ωB97M-V on a cluster": -6.8}, "spread_in_decades": 2.1}, {"celsius": 250, "log10_per_second": {"r²SCAN+rVV10": 1.2, "HSE06-D3(BJ)": 0.3, "rev-vdW-DF2": 1.5, "RPBE": -1.9, "ωB97M-V on a cluster": 0.6}, "spread_in_decades": 1.2}, {"celsius": 600, "log10_per_second": {"r²SCAN+rVV10": 4.9, "HSE06-D3(BJ)": 4.3, "rev-vdW-DF2": 5.1, "RPBE": 3.0, "ωB97M-V on a cluster": 4.5}, "spread_in_decades": 0.8}]}, {"of": "Backwards from the path's end over the saddle. The molecule can desorb instead, so this doesn't rank gases by how readily they react.", "rates": [{"celsius": 25, "log10_per_second": {"r²SCAN+rVV10": -8.1, "HSE06-D3(BJ)": -8.2, "rev-vdW-DF2": -5.1, "RPBE": null, "ωB97M-V on a cluster": -10.8}, "spread_in_decades": 5.7}, {"celsius": 250, "log10_per_second": {"r²SCAN+rVV10": -0.3, "HSE06-D3(BJ)": -0.4, "rev-vdW-DF2": 1.4, "RPBE": null, "ωB97M-V on a cluster": -1.8}, "spread_in_decades": 3.2}, {"celsius": 600, "log10_per_second": {"r²SCAN+rVV10": 3.7, "HSE06-D3(BJ)": 3.7, "rev-vdW-DF2": null, "RPBE": null, "ωB97M-V on a cluster": null}}]}]}, "notes": ["Where two minima follow each other on the path, the saddle between them wasn't located. They can differ in conformation or in bonding."], "states": {"about": "All of these are r²SCAN+rVV10's, unless a key names another method. An atom's number is its place in the cell, and a bonded neighbour is any atom within about 1.3 times the sum of the covalent radii, which at a saddle can be a mere contact. Energies count from the surface before the step, with any arriving gas far away. An imaginary wavenumber is from DFT's curvature along a direction that the optimiser's model gave, so its size is roughly a lower limit. Stiff vibrations are the harmonic ones above 1300 cm⁻¹, of the atoms around the reacting bonds alone. A slab's gap and edges are those of the whole thin slab at its k-points, surface states and underside included, so they aren't the material's own. Those points omit Γ, so they can overstate even the slab's gap, and serve only to compare states. Where a molecule has no bound empty level, its LUMO is a state of its box. The dipole is the whole cell's, and is positive where its positive end is on top. Bader's charges are left out where their basins were doubtful, and on a slab with covalent bonds between like atoms, where their signs can mislead. Hirshfeld's are on another scale, and are usually several times smaller. ", "in_order": [{"state": "the surface before the step", "is": "a minimum", "lengths_Å": {"Si53–Ge50": 2.46}, "stiff_vibrations_per_cm": [2035, 3806], "bonded_neighbours_Å": {"Ge50": "H75 1.54, Si47 2.40, Si42 2.41, Si53 2.46", "Si53": "O79 1.66, Ge46 2.39, Ge45 2.39, Ge50 2.46"}, "hirshfeld_charges_e": {"Ge50": 0.04, "Si53": 0.18}, "gap_eV": {"r²SCAN+rVV10": 1.49, "HSE06-D3(BJ)": 1.89}, "band_edges_from_the_vacuum_eV": {"r²SCAN+rVV10": {"highest_filled": -4.72, "lowest_empty": -3.23}, "HSE06-D3(BJ)": {"highest_filled": -4.98, "lowest_empty": -3.1}}, "dipole_e_Å": 0.22}, {"state": "the first arriving gas", "is": "a molecule of H₂O", "lengths_Å": {"O85–H86": 0.96}, "stiff_vibrations_per_cm": [1629, 3778, 3882], "bonded_neighbours_Å": {"O85": "H86 0.96, H87 0.96", "H86": "O85 0.96"}, "hirshfeld_charges_e": {"O85": -0.31, "H86": 0.15}, "homo_lumo_gap_eV": {"r²SCAN+rVV10": 7.19, "HSE06-D3(BJ)": 7.95}}, {"state": "the second arriving gas", "is": "a molecule of H₂O", "lengths_Å": {"O88–H89": 0.96}, "stiff_vibrations_per_cm": [1629, 3778, 3882], "bonded_neighbours_Å": {"O88": "H89 0.96, H90 0.96", "H89": "O88 0.96"}, "hirshfeld_charges_e": {"O88": -0.31, "H89": 0.15}, "homo_lumo_gap_eV": {"r²SCAN+rVV10": 7.19, "HSE06-D3(BJ)": 7.95}}, {"state": "the adsorbed complex", "is": "a minimum off the path, the lowest that was found with the gas whole, which may lie at another site", "energy_eV": -1.35, "lengths_Å": {"O88–H86": 3.05, "O85–H86": 0.98, "O88–H89": 0.97, "O88–H80": 1.73, "O85–H83": 1.81}, "stiff_vibrations_per_cm": [1640, 1657, 2041, 3312, 3491, 3632, 3732, 3828], "bonded_neighbours_Å": {"H80": "O79 0.99", "H83": "O82 0.98", "O85": "H87 0.96, H86 0.98", "H86": "O85 0.98", "O88": "H89 0.97, H90 0.97", "H89": "O88 0.97"}, "hirshfeld_charges_e": {"H80": 0.12, "H83": 0.11, "O85": -0.24, "H86": 0.12, "O88": -0.25, "H89": 0.13}, "gap_eV": {"r²SCAN+rVV10": 1.47, "HSE06-D3(BJ)": 1.88}, "dipole_e_Å": 0.21}, {"state": "the path's start", "is": "a minimum", "energy_eV": -1.17, "lengths_Å": {"Si53–O85": 4.02, "O88–H86": 2.01, "Ge50–H89": 3.93, "O85–H86": 0.97, "O88–H89": 0.97, "Si53–Ge50": 2.44}}, {"state": "intermediate 1", "is": "a minimum", "energy_eV": -0.44, "lengths_Å": {"Si53–O85": 1.89, "O88–H86": 1.46, "Ge50–H89": 3.29, "O85–H86": 1.04, "O88–H89": 0.97, "Si53–Ge50": 2.61}}, {"state": "the saddle", "is": "a saddle", "energy_eV": -0.28, "lengths_Å": {"Si53–O85": 1.72, "O88–H86": 1.07, "Ge50–H89": 2.34, "O85–H86": 1.41, "O88–H89": 0.99, "Si53–Ge50": 3.47}, "angles_deg": {"H86–O85–Si53": 136, "Ge50–Si53–O85": 70, "O85–H86–O88": 168, "H89–O88–H86": 99, "O88–H89–Ge50": 133, "Si53–Ge50–H89": 83}, "bonded_neighbours_Å": {"Ge50": "H75 1.61, Si47 2.38, Si42 2.42", "Si53": "O79 1.67, O85 1.72, Ge45 2.38, Ge46 2.41", "O85": "H87 0.97, Si53 1.72", "H86": "O88 1.07", "O88": "H89 0.99, H90 1.03, H86 1.07", "H89": "O88 0.99"}, "hirshfeld_charges_e": {"Ge50": -0.09, "Si53": 0.28, "O85": -0.22, "H86": 0.13, "O88": -0.13, "H89": 0.14}, "gap_eV": {"r²SCAN+rVV10": 1.48, "HSE06-D3(BJ)": 1.88}, "dipole_e_Å": 0.43}, {"state": "the path's end", "is": "a minimum", "energy_eV": -1.35, "lengths_Å": {"Si53–O85": 1.65, "O88–H86": 0.97, "Ge50–H89": 1.52, "O85–H86": 2.0, "O88–H89": 2.87, "Si53–Ge50": 4.28}, "stiff_vibrations_per_cm": [1663, 2010, 2145, 3698, 3726, 3769, 3777], "bonded_neighbours_Å": {"Ge50": "H89 1.52, H75 1.55, Si47 2.39, Si42 2.40", "Si53": "O79 1.64, O85 1.65, Ge46 2.38, Ge45 2.39", "O85": "H87 0.96, Si53 1.65", "H86": "O88 0.97", "O88": "H86 0.97, H90 0.97", "H89": "Ge50 1.52"}, "hirshfeld_charges_e": {"Ge50": 0.11, "Si53": 0.3, "O85": -0.25, "H86": 0.1, "O88": -0.33, "H89": -0.05}, "gap_eV": {"r²SCAN+rVV10": 1.49, "HSE06-D3(BJ)": 1.9}, "dipole_e_Å": -0.35}, {"state": "the surface after the step", "is": "a minimum", "lengths_Å": {"Si53–O85": 1.64, "Ge50–H89": 1.52, "Si53–Ge50": 4.26}, "stiff_vibrations_per_cm": [2006, 2136, 3739, 3803], "bonded_neighbours_Å": {"Ge50": "H89 1.52, H75 1.55, Si47 2.39, Si42 2.40", "Si53": "O85 1.64, O79 1.65, Ge45 2.38, Ge46 2.39", "O85": "H87 0.96, Si53 1.64", "H89": "Ge50 1.52"}, "hirshfeld_charges_e": {"Ge50": 0.1, "Si53": 0.3, "O85": -0.27, "H89": -0.06}, "gap_eV": {"r²SCAN+rVV10": 1.49, "HSE06-D3(BJ)": 1.9}, "band_edges_from_the_vacuum_eV": {"r²SCAN+rVV10": {"highest_filled": -4.91, "lowest_empty": -3.42}, "HSE06-D3(BJ)": {"highest_filled": -5.18, "lowest_empty": -3.28}}, "dipole_e_Å": 0.06}, {"state": "the leaving gas", "is": "a molecule of H₂O", "lengths_Å": {"O88–H86": 0.96}, "stiff_vibrations_per_cm": [1633, 3781, 3884], "bonded_neighbours_Å": {"H86": "O88 0.96", "O88": "H90 0.96, H86 0.96"}, "hirshfeld_charges_e": {"H86": 0.15, "O88": -0.31}, "homo_lumo_gap_eV": {"r²SCAN+rVV10": 7.19, "HSE06-D3(BJ)": 7.96}}]}, "structures": {"about": "Positions in Å of the reacting groups and the atoms that hold them, with the vacuum along +z. The minima and saddles are r²SCAN+rVV10's. The slab is periodic in its plane, so two bonded atoms may be printed a cell apart.", "the path's start": "Si42 6.96 6.84 13.87; Ge45 9.64 4.24 13.87; Ge46 12.35 6.97 13.97; Si47 9.77 9.63 13.90; Ge50 8.77 7.82 15.09; Si53 10.47 6.07 15.16; H75 8.41 8.24 16.52; O79 10.67 5.65 16.77; O85 7.81 6.05 18.17; H86 7.56 6.99 18.11; H87 8.71 5.98 17.82; O88 5.99 8.17 17.70; H89 5.74 9.02 17.29; H90 5.46 7.49 17.26", "the saddle": "Si42 7.03 6.93 13.86; Ge45 9.66 4.20 13.84; Ge46 12.31 7.00 14.03; Si47 9.70 9.65 13.95; Ge50 8.69 7.96 15.28; Si53 11.05 5.41 15.34; H75 7.69 8.79 16.21; O79 12.22 4.39 15.95; O85 10.33 5.57 16.90; H86 9.05 5.85 17.39; H87 10.87 5.05 17.51; O88 8.15 6.26 17.82; H89 8.19 7.17 17.42; H90 7.29 5.85 17.42", "the path's end": "Si42 6.94 6.87 13.88; Ge45 9.67 4.19 13.89; Ge46 12.40 6.96 13.94; Si47 9.74 9.66 13.95; Ge50 8.07 8.51 15.22; Si53 11.10 5.49 15.29; H75 6.98 9.60 15.33; O79 12.07 4.58 16.26; O85 10.11 6.28 16.34; H86 8.62 5.77 17.57; H87 10.53 6.77 17.06; O88 8.05 5.83 18.35; H89 8.38 8.13 16.66; H90 7.16 5.72 18.00"}, "notes_on_the_results": {"doubts": ["Intermediate 1 lies 0.73 eV above the path's start. No path up to it was converged, so a higher saddle may lie there."]}, "run_times": ["search for the step's paths with the learned potential PET-MAD and D3(BJ) (90 atoms): 4,907 s on 16 vCPUs (AMD EPYC).", "starts for a second search with the learned potential PET-MAD and D3(BJ) (90 atoms): 327 s on 8 vCPUs (AMD EPYC).", "searches for saddles and their ends with a learned potential, and not DFT (90 atoms): 239 s on one shared H100.", "single points on a second search's paths with the learned potential PET-MAD and D3(BJ) (90 atoms): 138 s on 4 vCPUs (AMD EPYC).", "search for the lowest product with the learned potential PET-MAD and D3(BJ), 2 runs (87 to 90 atoms): 292 to 309 s each on 16 vCPUs (AMD EPYC, Intel Xeon).", "first guesses at the step's saddles with the learned potential PET-MAD and D3(BJ) (87 atoms): 403 s on 16 vCPUs (AMD EPYC).", "relaxations with a learned potential, and not DFT (87 atoms): 34 s on one shared H100.", "checks of the proposed structures with the learned potential PET-MAD and D3(BJ) (87 atoms): 11 s on 8 vCPUs (Intel Xeon).", "search for adsorbed complexes with the learned potential PET-MAD and D3(BJ), 2 runs (90 atoms): 835 to 918 s each on 16 vCPUs (AMD EPYC).", "single points of a molecule or a capped cluster in HSE06-D3(BJ), ωB97M-V, r²SCAN+rVV10, in a triple-zeta basis, in PySCF, 5 runs (24 to 30 atoms): 316 to 513 s each on 16 vCPUs (AMD EPYC, Intel Xeon).", "single points of a molecule or a capped cluster in HSE06-D3(BJ), ωB97M-V, r²SCAN+rVV10, in a triple-zeta basis, in PySCF, 2 runs (3 atoms): 12 to 15 s each on 8 vCPUs (AMD EPYC, Intel Xeon)."]}